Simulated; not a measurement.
{"formula": "Ra2OCl2", "space_group": "Ibam", "property": "refractive index and optical absorption", "method": {"name": "r²SCAN+rVV10 by independent particles, moved to HSE06's gap, without excitons, local fields, phonons or spin–orbit coupling", "program": "dft", "known_error": "In our tests on 54 crystals with direct gaps over 1.2 eV, it missed the refractive index measured below the gap by 3% on average, while Abbe numbers were about a quarter too high, and absorption near the edge was often only half the measured."}, "notes": ["The remaining notes are on the crystal's structure and ground state.", "Nearly all the compounds of Ra from which the hull is built are copies of like elements' compounds, so a missing competing phase is likelier than usual.", "The gap in r²SCAN+rVV10 is typically 20 to 30% too narrow, by our tests.", "With spin–orbit coupling a gap in r²SCAN+rVV10 is usually too narrow, so it needn't be nearer the real one than the gap without."], "caution": "Some of these results are doubtful; see the notes after them.", "structure": {"cell": {"a": 7.311, "b": 12.788, "c": 6.592}, "sites": [["Ra", "8j", 0.1979, 0.1027, 0], ["O", "4a", 0, 0, 0.25], ["Cl", "8j", 0.1499, 0.3573, 0]], "relaxed_in": "r²SCAN+rVV10", "starting_structure": "a guess, made by putting other elements into another crystal's structure, with its cell estimated from like compounds, by learned potentials and a fit to DFT's volumes"}, "values": {"refractive_index_at_long_wavelengths": 1.77, "electronic_permittivity": 3.12, "refractive_index_at_589_nm": 1.79, "refractive_index_at_589_nm_by_polarisation": {"along a": 1.78, "along b": 1.8, "along c": 1.79}, "birefringence_at_long_wavelengths": 0.017, "birefringence_at_589_nm": 0.018, "abbe_number": 40, "onset_of_direct_absorption_at_1_per_μm_eV": 4.49, "onset_above_band_gap_eV": 0.23, "onset_of_direct_absorption_at_10_per_μm_eV": 5.92, "direct_absorption_at_589_nm_per_μm": 0, "efficiency_of_an_ideal_solar_cell_0.5_μm_thick_by_direct_absorption_percent": 0.0}, "ground_state": {"method": "r²SCAN+rVV10", "program": "dft", "energy_above_hull_meV_per_atom": 0, "magnetic_order": "none"}, "notes_on_the_results": {"notes": ["Every transition is moved up by 0.92 eV, which makes the least direct gap 4.36 eV, as in HSE06. The band gap in HSE06 is 4.26 eV, and without phonons nothing is absorbed between the two.", "The transition across r²SCAN+rVV10's least direct gap, at Γ, is allowed: its Kane energy 2|p|²/m is 1.14 eV, as a mean over polarisations (1.7 along a, 0.00 along b and 1.7 along c). That is summed over the 2 transitions within about 0.03 eV of the lowest.", "Some polarisation reaches 1 per μm at 4.41 eV, and at 4.63 eV all of them do, a spread of 0.22 eV. By axis, it is first reached at 4.41 eV along a, 4.63 eV along b and 4.41 eV along c.", "Up to 11 eV, the mean ε₂, smoothed by 0.1 eV, has a peak of 4.5 at 8.4 eV.", "Spin–orbit coupling, which is left out, narrows the least direct gap by 0.09 eV, and may move the onsets by as much.", "The onsets share the error of HSE06's gap. In our tests on crystals other than halides to which it gave 4 to 6 eV, HSE06 missed 14 measured band gaps by 0.4 eV on average, nearly always too narrow, and 28 edges of absorption by as much, either way."]}, "run_times": {"this_property": ["HSE06 single point with band energies (10 atoms, 16 k-points, bands at 5 k-points): 10 s on 16 vCPUs (Intel Xeon).", "r²SCAN+rVV10 single point with independent-particle optics, 2 runs (10 atoms, 72 k-points): 33 s (1 k-point for the optics, 43 empty bands) and 4.7 min (75 empty bands, k·p interpolation between the k-points) on 4 vCPUs (AMD EPYC).", "Together these used 24 vCPU-minutes."]}}